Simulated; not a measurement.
{"material": "amorphous SiO₂/largely crystalline HfO₂ with an oxide layer of 75% Al and 25% Ge", "family": "dipole layers between amorphous silica and largely crystalline hafnia", "design": {"dopant": "Ge", "codopant": "Al", "share": 75}, "added_cations_1e14_per_cm2": {"Al": 5.44, "Ge": 1.81}, "method": "Learned potentials made this structure. NEP89 quenched the two films, and PET-MAD relaxed them, and then, with every mass set to 25 u, melted the middle of the stack at 5000 K, held it at 3200 K for 4.5 ps, cooled it to 1400 K in 9 ps and then to 100 K, and relaxed it. r²SCAN at 500 eV (PAW, Γ point, dipole correction) then relaxed it for up to 12 steps, towards 0.12 eV/Å. Atoms tagged 0 stayed where the potentials put them, and those tagged 2 moved as one body. The undoped stacks' and crystalline oxides' values were calculated beforehand in the DFT code, with the same PAW files. A threshold shift is the vacuum step of a blank, which is the same stack with a layer of HfO₂, less this stack's.", "check_against_measurements": "This method missed its check: for six elements, differences between mean shifts were 0.32 V off, where 0.25 was allowed and predicting no change gives 0.44. That supports a large change's direction, and not its size. The other quantities are unchecked. Measured with Al alone, in other stacks: +40 mV for each 10¹⁴/cm² (Suarez-Segovia et al., IEEE Electron Device Letters), and +0.12 V for 0.56 nm of its oxide (Zheng et al., IEEE Transactions on Electron Devices, 2022). No measured shift was compared for Ge.", "limits": "There is no silicon channel, gate metal or fixed charge, and the layer was put at the interface by hand. The potentials have no explicit long-range electrostatics. PET-MAD's energies favour large dipoles more than r²SCAN's do, so it probably exaggerates differences between layers. The slab's free faces can set its gap. The melt's height is fixed by an assumed volume for each oxide, which the added thickness mostly repeats.", "note": "This is one small glass. Its step scatters from glass to glass by 0.6 to 1.2 V, depending on the layer, so only the mean of many is a prediction. A state's shares are as the DFT code divides it among the atoms, and another division would give other shares.", "zero_of_the_shifts": "The blank only adds HfO₂ to HfO₂, which should shift nothing, yet its vacuum step lies 0.26 ± 0.05 V from that of the stack with no layer, for an unknown cause. So the zero of these shifts is unsure by about that much, and those from the blank were mostly more negative than the measured ones.", "threshold_shift_of_all_cells_V": {"mean": 0.224, "standard_error": 0.083, "cells": 125, "mean_from_the_stack_with_no_layer": 0.476}, "r2SCAN": {"vacuum_step_hafnia_less_silica_eV": -2.868, "slab_gap_eV": 3.266, "highest_filled_state_shares": {"Si": 0.03, "O": 0.96, "Hf": 0.0, "Ge": 0.0, "Al": 0.0}, "lowest_empty_state_shares": {"Si": 0.01, "O": 0.44, "Hf": 0.47, "Ge": 0.07, "Al": 0.01}, "threshold_shift_V": 2.247, "largest_force_left_eV_per_angstrom": 0.097, "dopants": {"Al": {"effective_coordination_number": 3.93, "oxygen_bond_angstrom": 1.763, "share_of_its_oxygens_on_Si": 0.71, "share_of_its_oxygens_on_Hf": 0.33}, "Ge": {"effective_coordination_number": 4.19, "oxygen_bond_angstrom": 1.789, "share_of_its_oxygens_on_Si": 0.22, "share_of_its_oxygens_on_Hf": 0.67}}, "Si_O_Si_bridges": 37, "oxygens_on_one_Si": 23, "O_O_bonds": 0}, "structure_from_the_learned_potentials": {"cell_angstrom": [10.5, 10.5, 29.0], "elements": "Si O O Si Si O O O O Si O O O Si O Si O Si O O O O Si O Si Si Si Si O O Si O O O Si Si Si Si O O O O Si O O O Si O O O O O O O O Si O O O O O O O O O Si O Si O Si O Si O O O Hf O O Hf O Hf Hf Hf O O Hf Hf O Hf O O O Hf O Hf O O O O O Hf Hf O O Hf O Hf O O O O O O Hf Hf O O Hf O O O O O Hf O Hf O O O Hf O Hf O O O Hf Hf O O Hf O O O O O Ge O O O O O Al Al O O O Al O Al Ge Al Al O O O", "tags": "011110101110101011011100011100110011010010000101001111111101111000100001212211212121211222211211112122212211112111122122121122222212211212112121111111111111111111111", "positions_angstrom": [[6.169, 8.598, 8.66], [1.066, 9.916, 11.717], [9.549, 3.138, 9.747], [9.872, 9.977, 11.393], [7.354, 5.768, 12.029], [3.147, 6.063, 6.9], [2.159, 4.79, 10.968], [7.966, 6.501, 6.157], [5.372, 8.051, 9.93], [4.329, 2.336, 16.365], [8.425, 6.408, 13.114], [3.481, 0.656, 8.32], [6.452, 4.716, 13.3], [1.668, 5.991, 7.59], [5.807, 1.804, 12.927], [1.436, 3.488, 6.291], [2.52, 9.184, 13.65], [2.209, 10.35, 19.024], [7.749, 8.847, 8.851], [1.327, 4.347, 13.607], [5.294, 1.115, 10.323], [0.999, 7.152, 11.59], [9.06, 3.06, 6.637], [9.16, 4.525, 7.281], [2.323, 1.757, 8.508], [9.45, 4.037, 11.056], [3.521, 4.142, 10.422], [1.207, 6.017, 10.517], [2.502, 4.258, 5.278], [5.231, 5.897, 5.5], [8.585, 7.685, 9.692], [7.921, 4.384, 11.36], [0.892, 1.212, 9.029], [1.892, 6.64, 9.07], [4.738, 6.932, 10.869], [0.396, 3.048, 13.653], [6.396, 6.218, 6.644], [2.84, 8.018, 14.806], [6.425, 4.864, 7.581], [9.197, 1.808, 7.67], [5.791, 6.627, 12.151], [5.918, 7.503, 7.5], [6.14, 3.351, 7.004], [2.119, 2.193, 6.955], [5.834, 2.175, 8.074], [3.042, 3.024, 9.304], [3.899, 4.96, 5.928], [3.546, 7.661, 11.616], [10.445, 3.09, 5.696], [4.702, 3.563, 6.255], [2.406, 8.449, 16.283], [3.463, 0.852, 12.082], [10.242, 5.341, 10.551], [9.994, 3.166, 12.333], [4.447, 5.494, 10.122], [4.758, 1.732, 11.73], [4.336, 3.297, 11.498], [9.41, 0.653, 10.348], [7.493, 2.953, 6.122], [1.86, 6.816, 14.327], [7.705, 6.756, 10.673], [9.572, 8.591, 10.614], [1.259, 1.628, 13.709], [9.209, 6.753, 8.488], [0.376, 6.528, 6.67], [5.028, 0.92, 8.738], [9.268, 10.14, 12.899], [9.854, 1.72, 9.153], [5.696, 10.062, 8.238], [9.309, 6.097, 7.04], [1.32, 4.409, 7.651], [2.328, 5.237, 14.486], [7.332, 10.18, 21.904], [5.604, 1.046, 19.898], [2.078, 2.445, 23.67], [5.582, 3.816, 22.194], [7.274, 8.778, 18.151], [10.31, 2.862, 15.157], [3.834, 6.4, 23.297], [2.163, 8.941, 19.833], [2.082, 3.815, 22.197], [5.651, 10.104, 18.467], [9.081, 9.067, 22.197], [6.952, 6.107, 17.804], [5.585, 5.255, 23.721], [7.245, 2.374, 19.631], [0.151, 7.099, 19.507], [7.33, 7.655, 21.713], [0.334, 6.402, 23.297], [0.329, 7.654, 21.713], [9.082, 7.696, 23.67], [7.4, 0.77, 18.276], [1.051, 1.57, 16.024], [5.584, 0.005, 23.72], [2.177, 4.696, 18.031], [8.548, 0.317, 16.173], [0.208, 5.353, 18.242], [9.049, 3.491, 19.999], [2.079, 7.695, 23.672], [9.598, 0.903, 19.427], [2.081, 9.066, 22.198], [7.334, 6.401, 23.296], [3.827, 7.654, 21.714], [5.023, 3.343, 15.362], [0.332, 1.152, 23.295], [0.332, 10.179, 21.907], [0.314, 2.425, 19.611], [5.535, 8.883, 20.11], [5.611, 3.489, 20.018], [5.496, 6.318, 20.04], [0.328, 2.403, 21.711], [7.769, 3.133, 17.67], [2.182, 3.627, 19.953], [8.7, 4.999, 17.769], [7.132, 7.323, 19.63], [9.082, 0.005, 23.72], [3.825, 2.403, 21.711], [5.291, 6.744, 16.79], [0.334, 4.931, 21.907], [2.083, 0.004, 23.721], [0.921, 2.753, 17.709], [5.579, 2.446, 23.666], [9.009, 5.624, 15.959], [3.899, 7.297, 19.566], [2.085, 5.253, 23.722], [3.832, 1.152, 23.295], [9.079, 2.446, 23.666], [3.832, 4.93, 21.907], [5.58, 7.696, 23.668], [9.082, 3.817, 22.195], [3.918, 5.846, 17.876], [7.333, 1.153, 23.293], [3.831, 10.179, 21.907], [4.707, 8.297, 17.844], [1.966, 1.117, 19.991], [5.581, 9.067, 22.196], [3.913, 2.196, 19.651], [7.327, 2.406, 21.71], [8.826, 6.192, 19.548], [8.981, 9.855, 18.35], [9.083, 5.255, 23.72], [9.116, 8.731, 20.043], [7.333, 4.932, 21.905], [3.679, 0.281, 18.49], [7.528, 2.48, 14.974], [8.262, 6.703, 14.814], [1.155, 10.461, 17.763], [5.564, 1.225, 16.762], [2.069, 6.362, 19.515], [6.504, 6.515, 15.118], [3.791, 5.163, 13.862], [0.884, 9.062, 16.657], [6.203, 3.102, 14.011], [3.004, 1.562, 15.832], [8.776, 8.316, 15.151], [4.367, 7.473, 14.936], [2.093, 0.351, 12.896], [0.345, 10.161, 15.392], [9.199, 9.925, 14.643], [7.401, 1.701, 16.485], [5.28, 6.018, 13.807], [2.053, 8.361, 12.046], [3.81, 3.047, 17.79], [2.2, 4.806, 16.048], [10.336, 8.249, 17.805]]}, "structure_after_r2SCAN": {"cell_angstrom": [10.5, 10.5, 29.0], "elements": "Si O O Si Si O O O O Si O O O Si O Si O Si O O O O Si O Si Si Si Si O O Si O O O Si Si Si Si O O O O Si O O O Si O O O O O O O O Si O O O O O O O O O Si O Si O Si O Si O O O Hf O O Hf O Hf Hf Hf O O Hf Hf O Hf O O O Hf O Hf O O O O O Hf Hf O O Hf O Hf O O O O O O Hf Hf O O Hf O O O O O Hf O Hf O O O Hf O Hf O O O Hf Hf O O Hf O O O O O Ge O O O O O Al Al O O O Al O Al Ge Al Al O O O", "tags": "011110101110101011011100011100110011010010000101001111111101111000100001212211212121211222211211112122212211112111122122121122222212211212112121111111111111111111111", "positions_angstrom": [[6.169, 8.598, 8.66], [1.037, 9.987, 11.646], [9.65, 3.165, 9.725], [9.846, 10.006, 11.33], [7.326, 5.81, 11.924], [3.147, 6.063, 6.9], [2.125, 4.793, 10.95], [7.966, 6.501, 6.157], [5.335, 8.087, 9.905], [4.374, 2.55, 16.197], [8.446, 6.437, 12.99], [3.481, 0.656, 8.32], [6.462, 4.799, 13.177], [1.668, 5.991, 7.59], [5.794, 1.835, 12.887], [1.436, 3.488, 6.291], [2.518, 9.301, 13.548], [2.241, 10.626, 18.848], [7.749, 8.847, 8.851], [1.244, 4.504, 13.511], [5.294, 1.12, 10.319], [1.016, 7.186, 11.582], [9.06, 3.06, 6.637], [9.16, 4.525, 7.281], [2.323, 1.757, 8.508], [9.397, 4.101, 10.979], [3.495, 4.168, 10.396], [1.194, 6.043, 10.508], [2.502, 4.258, 5.278], [5.231, 5.897, 5.5], [8.598, 7.703, 9.66], [7.847, 4.431, 11.192], [0.892, 1.212, 9.029], [1.892, 6.64, 9.07], [4.692, 6.969, 10.825], [0.337, 3.19, 13.57], [6.396, 6.218, 6.644], [2.859, 8.143, 14.684], [6.425, 4.864, 7.581], [9.197, 1.808, 7.67], [5.771, 6.688, 12.073], [5.918, 7.503, 7.5], [6.14, 3.351, 7.004], [2.119, 2.193, 6.955], [5.834, 2.175, 8.074], [3.034, 3.029, 9.3], [3.899, 4.96, 5.928], [3.53, 7.737, 11.579], [10.445, 3.09, 5.696], [4.702, 3.563, 6.255], [2.474, 8.626, 16.163], [3.431, 0.92, 12.041], [10.209, 5.413, 10.547], [9.866, 3.271, 12.313], [4.399, 5.531, 10.087], [4.74, 1.772, 11.692], [4.334, 3.341, 11.471], [9.35, 0.669, 10.307], [7.493, 2.953, 6.122], [1.844, 6.958, 14.258], [7.668, 6.817, 10.614], [9.596, 8.603, 10.579], [1.241, 1.786, 13.598], [9.209, 6.753, 8.488], [0.376, 6.528, 6.67], [5.028, 0.92, 8.738], [9.241, 10.227, 12.82], [9.854, 1.72, 9.153], [5.696, 10.062, 8.238], [9.309, 6.097, 7.04], [1.32, 4.409, 7.651], [2.304, 5.374, 14.334], [7.371, 10.5, 21.703], [5.634, 1.33, 19.708], [2.118, 2.764, 23.469], [5.622, 4.136, 21.994], [7.33, 9.049, 17.966], [10.297, 2.993, 15.09], [3.873, 6.719, 23.096], [2.191, 9.227, 19.665], [2.121, 4.134, 21.996], [5.698, 10.367, 18.27], [9.121, 9.386, 21.996], [7.014, 6.364, 17.659], [5.624, 5.574, 23.52], [7.253, 2.66, 19.436], [0.198, 7.367, 19.341], [7.37, 7.974, 21.512], [0.373, 6.721, 23.096], [0.368, 7.973, 21.512], [9.121, 8.015, 23.47], [7.453, 1.024, 18.141], [1.104, 1.743, 15.88], [5.623, 0.324, 23.519], [2.214, 4.952, 17.863], [8.585, 0.49, 16.047], [0.253, 5.596, 18.094], [9.073, 3.79, 19.785], [2.118, 8.014, 23.472], [9.68, 1.178, 19.211], [2.12, 9.385, 21.998], [7.373, 6.721, 23.096], [3.866, 7.973, 21.513], [5.095, 3.549, 15.207], [0.371, 1.472, 23.094], [0.371, 10.499, 21.706], [0.347, 2.713, 19.411], [5.572, 9.171, 19.923], [5.639, 3.778, 19.82], [5.538, 6.606, 19.862], [0.367, 2.722, 21.51], [7.798, 3.374, 17.48], [2.23, 3.908, 19.774], [8.742, 5.24, 17.644], [7.181, 7.604, 19.436], [9.121, 0.324, 23.52], [3.865, 2.722, 21.51], [5.34, 6.962, 16.627], [0.373, 5.25, 21.707], [2.122, 0.323, 23.52], [1.016, 2.976, 17.544], [5.619, 2.766, 23.465], [9.058, 5.776, 15.819], [3.944, 7.573, 19.374], [2.124, 5.573, 23.521], [3.872, 1.472, 23.094], [9.118, 2.766, 23.466], [3.872, 5.249, 21.706], [5.619, 8.015, 23.468], [9.122, 4.136, 21.994], [3.954, 6.095, 17.71], [7.372, 1.472, 23.093], [3.871, 10.498, 21.706], [4.786, 8.544, 17.655], [1.997, 1.393, 19.814], [5.621, 9.386, 21.995], [3.943, 2.455, 19.464], [7.367, 2.725, 21.509], [8.877, 6.478, 19.406], [9.043, 10.122, 18.151], [9.122, 5.574, 23.52], [9.158, 9.03, 19.863], [7.372, 5.251, 21.704], [3.716, 0.528, 18.322], [7.594, 2.622, 14.787], [8.285, 6.824, 14.661], [1.2, 10.688, 17.578], [5.615, 1.449, 16.605], [2.111, 6.645, 19.342], [6.53, 6.615, 14.974], [3.75, 5.278, 13.683], [0.95, 9.25, 16.5], [6.236, 3.197, 13.854], [3.06, 1.767, 15.664], [8.746, 8.449, 15.03], [4.378, 7.568, 14.791], [2.035, 0.454, 12.818], [0.374, 10.309, 15.236], [9.212, 10.049, 14.545], [7.464, 1.916, 16.323], [5.27, 6.081, 13.702], [2.037, 8.448, 11.956], [3.871, 3.281, 17.611], [2.237, 4.941, 15.896], [10.38, 8.479, 17.639]]}, "run_times": ["melt and quench of 2 cells with the learned potential PET-MAD, 64 runs (165 atoms): 2,256 to 6,742 s each on 4 vCPUs (AMD EPYC, Intel Xeon).", "r²SCAN relaxation, 128 runs (165 atoms): 96 to 715 s each on 16 vCPUs (AMD EPYC, Intel Xeon).", "HSE06 single point, 4 runs (165 atoms): 383 to 537 s each on 16 vCPUs (AMD EPYC)."]}